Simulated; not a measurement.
{"formula": "ZrIrBi", "space_group": "F-43m", "property": "phonon spectrum", "method": {"name": "harmonic phonons by finite displacements in r²SCAN", "program": "The DFT code for the forces and phonopy 4.13 for the interpolation, with our own scripts for the force constants and sums", "known_error": "In our tests of r²SCAN on insulators without moments, the highest optical frequency at Γ, without any longitudinal shift, was typically 1.3% from the measured one (91 crystals) and the entropy at 298 K 1.2% (62), with nine in ten within about 6 and 4%, but one soft polar mode was 30% too low."}, "notes": ["The force constants are from frozen waves at 8 distinct wavevectors, on a superlattice that is at least 18 Å across.", "The LO–TO splitting is from Born charges and ε∞ found by perturbation theory with r²SCAN.", "The optical frequencies at Γ are without the shift of the longitudinal modes.", "The sums over the modes are given whether or not the crystal survives to each temperature, and leave out anharmonicity and thermal expansion.", "An instability between the calculated wavevectors could be missed, as could a weak one to a uniform strain.", "The Debye temperature is that of a Debye spectrum with the same mean frequency, and can lie far from the usual one, which rests on the sound waves.", "The dispersion's lines are in the reciprocal axes of the conventional cell, and run from Γ up to the wave that doubles the primitive cell. A point with * is interpolated, which is least sure for the lowest branches, and can make a real mode imaginary. At ζ = 0 the longitudinal modes have their shift for that direction.", "The vibrations are calculated without spin–orbit coupling, which can shift them with such heavy atoms.", "The remaining notes are on the crystal's structure and ground state.", "Without spin–orbit coupling, the gap in r²SCAN of a compound of Pb, Bi or Po can be far wider than the real one, as it is in PbTe and Bi₂Te₃.", "With spin–orbit coupling a gap in r²SCAN is usually too narrow, so it needn't be nearer the real one than the gap without."], "values": {"has_imaginary_modes": false, "highest_frequency_cm-1": 214, "optical_frequencies_at_gamma_cm-1": [147, 147, 147, 182, 182, 182], "highest_longitudinal_frequency_at_gamma_cm-1": 201, "frequencies_at_zone_boundary_cm-1": {"L": [78, 78, 125, 140, 140, 143, 178, 178, 212], "X": [79, 79, 94, 131, 131, 151, 197, 197, 210]}, "dispersion_cm-1": {"(ζ, 0, 0)": {"ζ = 0": [0, 0, 0, 147, 147, 154, 182, 182, 201], "ζ = 1/4*": [28, 28, 55, 146, 146, 148, 184, 184, 204], "ζ = 1/2": [53, 53, 100, 134, 142, 142, 190, 190, 207], "ζ = 3/4*": [72, 72, 103, 135, 135, 142, 195, 195, 209], "ζ = 1": [79, 79, 94, 131, 131, 151, 197, 197, 210]}, "(ζ, ζ, 0)": {"ζ = 0": [0, 0, 0, 147, 147, 154, 182, 182, 201], "ζ = 1/4*": [40, 41, 74, 145, 146, 149, 178, 187, 209], "ζ = 1/2": [75, 76, 109, 130, 138, 151, 177, 193, 211], "ζ = 3/4*": [83, 87, 100, 127, 132, 152, 188, 194, 212], "ζ = 1": [79, 79, 94, 131, 131, 151, 197, 197, 210]}, "(ζ, ζ, ζ)": {"ζ = 0": [0, 0, 0, 147, 147, 154, 182, 182, 201], "ζ = 1/8*": [25, 25, 47, 147, 147, 152, 181, 181, 206], "ζ = 1/4": [50, 50, 88, 145, 145, 148, 180, 180, 212], "ζ = 3/8*": [70, 70, 115, 142, 142, 144, 179, 179, 214], "ζ = 1/2": [78, 78, 125, 140, 140, 143, 178, 178, 212]}}, "density_of_states": {"bin_width_cm-1": 20, "percent_of_modes": [0, 1, 3, 11, 10, 8, 17, 16, 4, 19, 11]}, "mean_frequency_cm-1": 139, "mean_frequency_by_element_cm-1": {"Zr": 178, "Ir": 123, "Bi": 115}, "debye_temperature_of_the_mean_frequency_K": 267, "widest_gap_cm-1": 20, "branch_groups": [{"branches": 6, "range_cm-1": [0, 156], "kinetic_energy_percent": {"Ir": 45, "Bi": 45}}, {"branches": 3, "range_cm-1": [176, 214], "kinetic_energy_percent": {"Zr": 80}}], "zero_point_energy_meV_per_atom": 25.8, "vibrational_free_energy_meV_per_atom": {"50 K": 25, "100 K": 21, "200 K": -1, "298 K": -35, "600 K": -181, "1000 K": -435}, "vibrational_entropy_J_per_K_mol_atoms": {"50 K": 4.2, "100 K": 13.5, "200 K": 27.9, "298 K": 37.2, "600 K": 54.3, "1000 K": 67.0}, "isochoric_heat_capacity_J_per_K_mol_atoms": {"50 K": 8.8, "100 K": 17.9, "200 K": 22.8, "298 K": 23.9, "600 K": 24.7, "1000 K": 24.9}, "isochoric_specific_heat_at_298_K_J_per_g_K": 0.146, "mean_on_site_force_constant_N_per_m": {"Zr": 179, "Ir": 189, "Bi": 184}, "rms_displacement_along_one_axis_at_298_K_Å": {"Zr": 0.064, "Ir": 0.065, "Bi": 0.066}, "rms_displacement_along_one_axis_at_0_K_Å": {"Zr": 0.034, "Ir": 0.029, "Bi": 0.028}}, "structure": {"cell": {"a": 6.443}, "sites": [["Zr", "4a", 0, 0, 0], ["Ir", "4c", 0.25, 0.25, 0.25], ["Bi", "4b", 0.5, 0.5, 0.5]], "relaxed_in": "r²SCAN", "starting_structure": "a calculated one, made by putting other elements into a structure from the Materials Project or the Crystallography Open Database and relaxing it with the learned potential PET-OMat"}, "ground_state": {"method": "r²SCAN", "program": "dft", "energy_above_hull_meV_per_atom": 0, "magnetic_order": "none"}, "notes_on_the_results": {"notes": ["The zone's boundary is listed only where a wave doubles the cell. The softest mode there has 53% of its kinetic energy on Ir and 43% on Bi, and moves the atoms mostly across the wavevector. Ir moves furthest."]}, "run_times": {"this_property": ["r²SCAN single point, 3 runs (3 atoms, 1,024 k-points): 10 to 24 s each on 4 vCPUs (AMD EPYC), summing to 56 s.", "r²SCAN single point, 21 runs: from 16 s (6 atoms, 512 k-points) to 38 s (12 atoms, 256 k-points) on 16 vCPUs (AMD EPYC), summing to 9.7 min.", "r²SCAN DFPT permittivity and Born charges with their ground state (3 atoms, 8×8×8 k-mesh, further k-points of its own for the field's response): 27 s on 4 vCPUs (AMD EPYC).", "phonopy, phonon spectrum and thermal properties from given force constants (3 atoms): 2 s on 4 vCPUs (Intel Xeon).", "phonopy, phonon density of states from given force constants (3 atoms): 2 s on 4 vCPUs (Intel Xeon).", "phonopy, phonon dispersion from given force constants (3 atoms): 1 s on 4 vCPUs (Intel Xeon).", "Together these used 2.7 vCPU-hours."]}}